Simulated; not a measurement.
{"formula": "BaSr2GaO4F", "space_group": "I4/mcm", "property": "Raman spectrum", "method": {"name": "harmonic modes at Γ, from force constants, Born charges and Raman tensors by perturbation theory in r²SCAN, with Placzek's formula for a powder's areas at 532 nm and 300 K, off resonance", "program": "The DFT code, with our own scripts for the modes, their symmetries and their areas", "known_error": "In our tests on 40 insulators, half of 110 measured Raman lines were met within 1.4%, and nine in ten within 7%; the line of largest area was the one that is measured strongest in 8 of 10 crystals (whose spectra we took from memory), and no efficiency was set against a measured one."}, "notes": ["Strongest means of largest area. Widths aren't calculated, and a narrow line may stand taller.", "Only a few kinds of bond are examined in naming a mode's motion, so it may also stretch others.", "The remaining notes are on the crystal's structure and ground state.", "The gap in r²SCAN is typically 20 to 30% too narrow, by our tests."], "values": {"lines_allowed_by_symmetry": 15, "strongest_line_cm-1": 660, "strongest_line_percent_of_area": 41, "strongest_line_efficiency_1e-9_per_cm_per_sr": 48, "total_efficiency_1e-9_per_cm_per_sr": 120, "lines": [{"frequency_cm-1": 78, "symmetry": "Eg", "area_percent_of_strongest": 6, "kinetic_energy_and_motion": "Ba 87%"}, {"frequency_cm-1": 108, "symmetry": "Eg", "area_percent_of_strongest": 14, "kinetic_energy_and_motion": "Sr 58%, Ga 32%"}, {"frequency_cm-1": 114, "symmetry": "B1g", "area_percent_of_strongest": 3, "kinetic_energy_and_motion": "Sr 100%"}, {"frequency_cm-1": 161, "symmetry": "A1g", "area_percent_of_strongest": "<1", "kinetic_energy_and_motion": "Sr 100%"}, {"frequency_cm-1": 173, "symmetry": "B2g", "area_percent_of_strongest": 2, "kinetic_energy_and_motion": "Sr 48%, Ga 40%"}, {"frequency_cm-1": 175, "symmetry": "Eg", "area_percent_of_strongest": 21, "kinetic_energy_and_motion": "O 34%, Sr 30%, Ga 28%; shifts GaO₄ groups"}, {"frequency_cm-1": 210, "symmetry": "Eg", "area_percent_of_strongest": 1, "kinetic_energy_and_motion": "O 96%; turns GaO₄ groups"}, {"frequency_cm-1": 233, "symmetry": "B1g", "area_percent_of_strongest": 24, "kinetic_energy_and_motion": "O 100%; bends GaO₄ groups"}, {"frequency_cm-1": 238, "symmetry": "B2g", "area_percent_of_strongest": 10, "kinetic_energy_and_motion": "Sr 49%, Ga 27%, O 24%"}, {"frequency_cm-1": 330, "symmetry": "Eg", "area_percent_of_strongest": 7, "kinetic_energy_and_motion": "O 75%, Ga 19%; bends GaO₄ groups"}, {"frequency_cm-1": 389, "symmetry": "A1g", "area_percent_of_strongest": 2, "kinetic_energy_and_motion": "O 100%; bends GaO₄ groups"}, {"frequency_cm-1": 393, "symmetry": "B2g", "area_percent_of_strongest": 5, "kinetic_energy_and_motion": "O 77%, Ga 20%; bends GaO₄ groups"}, {"frequency_cm-1": 558, "symmetry": "Eg", "area_percent_of_strongest": 41, "kinetic_energy_and_motion": "O 86%; stretches Ga–O antisymmetrically"}, {"frequency_cm-1": 625, "symmetry": "B2g", "area_percent_of_strongest": 11, "kinetic_energy_and_motion": "O 87%; stretches Ga–O antisymmetrically"}, {"frequency_cm-1": 660, "symmetry": "A1g", "area_percent_of_strongest": 100, "kinetic_energy_and_motion": "O 100%; stretches Ga–O symmetrically"}], "optical_modes_by_where_symmetry_allows_them": {"Raman": "3A1g + 2B1g + 4B2g + 6Eg", "infrared": "5A2u + 8Eu", "neither Raman nor infrared": "2A1u + 3A2g + 3B1u + B2u"}, "mean_electronic_permittivity": 3.43}, "structure": {"cell": {"a": 6.904, "c": 11.427}, "sites": [["Ba", "4a", 0, 0, 0.25], ["Sr", "8h", 0.1676, 0.6676, 0], ["Ga", "4b", 0, 0.5, 0.25], ["O", "16l", 0.1432, 0.6432, 0.3577], ["F", "4c", 0, 0, 0]], "relaxed_in": "r²SCAN", "starting_structure": "a calculated one from the Materials Cloud three-dimensional crystals database, as copied in the data set Massive Atomic Diversity"}, "ground_state": {"method": "r²SCAN", "program": "dft", "energy_above_hull_meV_per_atom": 0, "magnetic_order": "none"}, "notes_on_the_results": {"notes": ["In the vibration at 660 cm⁻¹, with the largest move of an atom taken as 0.1 Å, the first-order changes of length include +0.10 Å for Ga–O (1.86 Å long) and −0.10 to 0.00 Å for Sr–O (2.46 to 2.70 Å long, and changing most at 2.46).", "A separate calculation of its harmonic spectrum, by frozen waves, found no imaginary mode at its own wavevectors."]}, "run_times": {"this_property": ["r²SCAN DFPT Γ-point phonons, permittivity and Born charges with their ground state (18 atoms, 32 k-points, further k-points of its own for the field's response): 28 s on 16 vCPUs (AMD EPYC).", "r²SCAN DFPT Raman tensors and χ⁽²⁾ with their ground state (18 atoms, 3×3×3 k-mesh, further k-points of its own for the field's response): 36 s on 16 vCPUs (AMD EPYC).", "Together these used 17 vCPU-minutes."]}}